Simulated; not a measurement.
{"film": "amorphous In–Zn oxide (In:Zn = 1:1)", "defect": "an added water molecule", "series": "Water molecules in amorphous In–Zn oxide (In:Zn = 1:1), from site to site", "method": "Plane-wave PAW DFT in our DFT code, at the one k-point (¼, ¼, ¼) and at the film's own fixed lattice. r²SCAN found the structures, with the middle of a smooth cutoff at 330 eV in the searches and then at 540 eV. HSE06, DD-PBE0 and HISS are single points at those structures, at 510 eV. DD-PBE0 has 1/ε∞ = 0.248 of exact exchange, by the film's calculated ε∞, and HISS is a double range-separated hybrid. An even number of electrons was relaxed without spin, and then tested for a lower magnetic state in r²SCAN, but not in the hybrids. \"HSE06, relaxed\" is no single point, but has each structure converged again in HSE06. At each charge DFT relaxed starting structures about the site. Where a first round of those gave a form of the wanted sort, with an even number of electrons, a learned potential proposed more. The lowest form of that sort was taken, which needn't be the lowest in the cell. Where hops were searched, it then settled, step by step, into any lower minimum that it reaches with its charge kept, either over less than 0.2 eV or, if that minimum is no hop away, by a way no higher than its lowest hop. The film wasn't annealed about it. Only the neutral molecule was searched, whole or split into two hydroxyls. For those, each H in turn was also tried on every O within 6 Å of the chosen one, so they needn't be neighbours. The first starts lay within about 3.5 Å of the chosen O, and were followed wherever they relaxed to. No dispersion correction was added, which would lower a molecule's energy in the film. Its turning and rattling are treated as harmonic vibrations, which is crude in a wide void. A formation energy counts from the free molecule at rest. The edges are from a 2×2×2 mesh through Γ. Electrons that spread over more than a quarter of the atoms are the band's, and give no value. Atoms' charges and spins, lengths and harmonic wavenumbers are r²SCAN's, the last with all but the defect's own atoms held. A free energy adds the ideal gases, those atoms' modes and an O₂'s spin states, less the chosen O's three modes for each O of the film that those atoms include or replace, and no other change in the film's vibrations or edges. To see whether the glass itself had relaxed, each of r²SCAN's forms was undone and relaxed, which can miss a gain. A form one hop away wasn't, and may include one. It's the end of a hop that was recorded, and others may end lower. In, Ga and Zn count as bonded to O, F or N within 2.65, 2.35 and 2.5 Å, and to Cl within 0.35 more. Two anions are bonded within 2.1 Å, or 2.3 with Cl. A metal's count of O leaves out an added O₂. Its bond to O is broken or made if it passes that length by 0.15 Å on both sides. Coordinates are in Å from the middle of the defect's anions, or from the O that has most of a lone hole, as are a form's distances to the chosen site and to other forms. The film's change leaves out any atom that is added or taken out, with its bonds.", "film's_making": "The film is modelled by 7 cubic, periodic and stoichiometric cells of 162 atoms, with no surface and no hydrogen of their own. A learned potential cooled each from a melt, at 10 K/ps from 1,900 to 700 K, at no pressure. 5 more of this film's cells were dropped for beginning to crystallise. r²SCAN relaxed the cells to zero pressure, though a cube keeps a shear stress of about 1 GPa, and aged them: it put a vacancy (neutral, and +2) or a proton at each O, or a hydride beside each metal atom, relaxed, undid that and relaxed again, and kept any form that was over 0.04 eV lower with no O–O or metal–metal bond. A wider search can still find lower ones. A sputtered or ALD film isn't made so, and its structure may differ.", "known_errors": "At 30 sites of ten such defects in three compositions, r²SCAN's search was repeated with up to twice the starts and other random shakes. Of their 55 forms, 51 kept their energy within 0.05 eV. The other four differed by 0.3 to 0.5 eV (20 to 35% of r²SCAN's mean gap), two each way, so a search can miss a lower form. In cells four times as large, relaxed again in r²SCAN at the lower cutoff and with no new search, 55 formation energies moved by 0.13 eV, and 39 levels by 0.12 (root mean squares; both about 9% of that gap). Those of charged added O, of two holes and of two trapped electrons moved by up to 0.5. At the same structures, 16 r²SCAN levels differed in VASP by 0.04 eV, and 47 formation energies by 0.08 (root mean squares; 3 and 6% of that gap).", "lab_check": "No energy or level of this defect in an amorphous film was compared with a measurement, so those and their trends with composition are unchecked. In crystals, the enthalpies of making Zn(OH)₂, GaOOH and In(OH)₃ from their metals' oxides and water vapour were compared with measured ones, at 298 K and with r²SCAN's harmonic modes. HSE06's were 20% off (0.14 eV for each H₂O; a root mean square), within our bar of 0.2 eV, DD-PBE0's 19%, HISS's 18% and r²SCAN's 6%. HSE06's changes between metals were off by 97% of the measured changes (0.2 eV), which misses our bar of 50%, mostly as it binds GaOOH's water too weakly. The other hybrids' were about as far off, and r²SCAN's by 25%.", "cell": {"atoms": "In36 Zn36 O90", "side_Å": 12.78, "film's_density_g/cm³": 6.32}, "site": "cell 6, site 138, an O that was chosen beside its cell's widest void", "cell's_gap_eV": {"r²SCAN": 0.87, "HSE06": 1.94, "DD-PBE0": 2.61, "HISS": 2.83, "HSE06, relaxed": 2.01}, "charges": [{"charge": "0", "starting_structures": "168", "it_is": "two hydroxyls", "its_anions": [{"atom": "O", "its_metals_(and_how_many_O_each_has)": "Zn at 1.95 Å (4 O), Zn at 2.12 Å (5 O), In at 2.15 Å (5 O)", "Bader_charge_e": -1.3}, {"atom": "O", "its_metals_(and_how_many_O_each_has)": "Zn at 2.01 Å (5 O), Zn at 2.14 Å (5 O), Zn at 2.23 Å (5 O)", "Bader_charge_e": -1.26}], "hydrogen": [{"nearest_O_Å": 0.972, "next_O_Å": 1.98, "between_those_O_Å": 2.92, "nearest_O's_metals": "Zn at 2.01 Å (5 O), Zn at 2.14 Å (5 O), Zn at 2.23 Å (5 O)", "other_H_Å": 6.115, "Bader_charge_e": 0.57}, {"nearest_O_Å": 1.035, "next_O_Å": 1.48, "between_those_O_Å": 2.49, "nearest_O's_metals": "Zn at 1.95 Å (4 O), Zn at 2.12 Å (5 O), In at 2.15 Å (5 O)", "other_H_Å": 6.115, "Bader_charge_e": 0.63}], "from_the_chosen_site_Å": 3.51, "film's_change": {"furthest_move": "O by 1.24 Å", "move_over_0.5_Å": "2 O, 4 Zn and 2 In", "bonds_broken": "2 In–O and 4 Zn–O", "bonds_made": "3 In–O and 6 Zn–O"}, "atoms_within_3.5_Å_xyz": "O -0.37 0.23 -0.31; In -0.47 -1.58 0.76; Zn 0.02 2.00 0.52; Zn -2.25 0.58 -0.82; Zn 0.01 0.84 -2.33; O 1.84 -0.95 1.63; In 2.67 0.14 0.05; O -0.32 1.36 2.52; O 0.32 -1.36 -2.52; H 1.26 -1.39 -2.26; O 2.02 2.04 0.63; O 0.22 2.71 -1.45; O -2.60 -1.20 1.29; H -1.20 0.92 2.84; O -1.50 -2.78 -0.73; In 0.99 -0.12 3.35", "its_own_atoms'_wavenumbers_cm⁻¹": [3580, 2410, 1286, 1084, 896, 781, 481, 397, 390, 341, 326, 242], "formation_energy_eV": {"r²SCAN": -1.03, "HSE06": -0.61, "DD-PBE0": -0.62, "HISS": -0.53, "HSE06, relaxed": -0.61}, "to_add_for_a_free_energy_eV": {"against": "0.01 bar of H₂O"}, "lowest_form_of_the_other_sort": {"it_is": "a whole molecule", "its_anions": [{"atom": "O", "its_metals_(and_how_many_O_each_has)": "Zn at 2.11 Å (5 O), Zn at 2.23 Å (5 O)", "Bader_charge_e": -1.29}], "hydrogen": [{"nearest_O_Å": 1.02, "next_O_Å": 1.55, "between_those_O_Å": 2.55, "nearest_O's_metals": "Zn at 2.11 Å (5 O), Zn at 2.23 Å (5 O)", "other_H_Å": 1.558, "Bader_charge_e": 0.63}, {"nearest_O_Å": 1.003, "next_O_Å": 1.64, "between_those_O_Å": 2.63, "nearest_O's_metals": "Zn at 2.11 Å (5 O), Zn at 2.23 Å (5 O)", "other_H_Å": 1.558, "Bader_charge_e": 0.62}], "from_the_chosen_site_Å": 2.76, "film's_change": {"furthest_move": "Zn by 0.28 Å"}, "its_own_atoms'_wavenumbers_cm⁻¹": [2972, 2665, 1667, 1068, 978, 762, 389, 299, 256], "formation_energy_eV": {"r²SCAN": -0.7, "HSE06": -0.42, "DD-PBE0": -0.44, "HISS": -0.55, "HSE06, relaxed": -0.42}, "to_add_for_a_free_energy_eV": {"against": "0.01 bar of H₂O"}}}], "two_hydroxyls_over_the_whole_molecule_eV": {"r²SCAN": -0.32, "HSE06": -0.18, "DD-PBE0": -0.19, "HISS": 0.02, "HSE06, relaxed": -0.19}, "notes": ["At charge 0, the film doesn't go back once the defect is undone, but in r²SCAN stays 0.20 eV over where it began."], "note_on_the_runs": "A run of rough relaxations has up to four, with the time of all and the steps of the longest.", "run_times": ["rough r²SCAN relaxations of a search, in our DFT code, 45 runs (162 to 165 atoms): 136 to 1,340 s each on 4 vCPUs (AMD EPYC, Intel Xeon).", "relaxations with a learned potential, and not DFT (165 atoms): 7 s on one shared H100.", "r²SCAN relaxation and single point, in our DFT code, 4 runs (162 to 165 atoms): 216 to 333 s each on 8 vCPUs (AMD EPYC, Intel Xeon).", "single points in HSE06, DD-PBE0, HISS, with the search for lower states, in our DFT code, 2 runs (165 atoms): 42 to 46 s each on one H100.", "HSE06 relaxation and single point, in our DFT code, 2 runs (165 atoms): 23 to 26 s each on one H100.", "r²SCAN force constants by finite differences, in our DFT code, 3 runs (162 to 165 atoms): 187 to 1,506 s each on 8 vCPUs (AMD EPYC, Intel Xeon).", "the molecule H₂O in each method, with its modes, in our DFT code (3 atoms): 346 s on 8 vCPUs (Intel Xeon).", "rough r²SCAN relaxations of a search, in our DFT code (162 atoms): 49 s on 8 vCPUs (AMD EPYC).", "single points in HSE06, DD-PBE0, HISS, with the search for lower states, in our DFT code (162 atoms): 38 s on one H200.", "HSE06 relaxation and single point, in our DFT code (162 atoms): 18 s on one H200.", "single points in r²SCAN, HSE06, DD-PBE0, HISS, with the search for lower states, in our DFT code (162 atoms): 113 s on one H200.", "single points in HSE06, with the search for lower states, in our DFT code (162 atoms): 34 s on one H200."]}